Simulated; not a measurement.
{"formula": "TaFeAs", "space_group": "Pnma", "property": "Bader charges", "method": {"name": "r²SCAN, with Bader's analysis of the density", "program": "our DFT code", "known_error": "In our tests on over 100 crystals, our DFT code's and VASP's mean charges of an element differed by 0.01 e in the median, and by about 0.3 e at most, in perchlorates, where our DFT code's match a calculation with all the electrons."}, "notes": ["A Bader charge is not an oxidation state: in a salt it's usually smaller, and in an alloy it also counts how the atoms share the space.", "Our own script averages the atoms' charges, and gives any maximum of the density on a bond between two like atoms of a non-metal or metalloid to those atoms.", "Electrons between the atoms, as in an electride, count as an atom's unless the density has a maximum there.", "The values leave out spin–orbit coupling.", "The remaining notes are on the crystal's structure and ground state.", "A real form can lie above another if it is made at high pressure or temperature. DFT can also misrank two forms, as r²SCAN puts rutile above anatase, and hcp Co above bcc.", "r²SCAN puts the magnetic metals Cr, Fe and Co too low in energy beside many of their compounds, so one that has been made can seem unstable, most of all where that element is among its competing phases.", "r²SCAN can give a metal moments that are too large, or that the real one lacks, and can choose the wrong order."], "caution": "The crystal's structure or ground state is in some doubt; see the notes after the results.", "values": {"mean_charges_e": {"Ta": 1.2, "Fe": -0.04, "As": -1.16}, "mean_basin_volumes_Å3": {"Ta": 14.1, "Fe": 11.3, "As": 16.4}}, "structure": {"cell": {"a": 6.289, "b": 3.715, "c": 7.152}, "sites": [["Ta", "4c", 0.0214, 0.25, 0.1772], ["Fe", "4c", 0.1464, 0.25, 0.565], ["As", "4c", 0.2746, 0.25, 0.8789]], "relaxed_in": "r²SCAN", "starting_structure": "a calculated one from the Materials Project"}, "ground_state": {"method": "r²SCAN", "program": "our DFT code", "energy_above_hull_meV_per_atom": 160, "magnetic_order": "antiferromagnetic"}, "notes_on_the_results": {"notes": ["The remaining notes are on the crystal's structure and ground state.", "Another structure of this formula, one from Alexandria in space group F-43m, lies 107 meV per atom below the crystal.", "In its magnetic order, a distortion shifts atoms by up to 0.01 Å, which is averaged out in the structure that is given."]}, "run_times": {"this_property": ["Our DFT code, r²SCAN single point with Bader charges (24 atoms, 256 k-points, spin-polarised): 2.6 min on 16 vCPUs (AMD EPYC)."]}}